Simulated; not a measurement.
{"material": "amorphous SiO₂/largely crystalline HfO₂ with an oxide layer of 50% Ce and 50% Zr", "family": "dipole layers between amorphous silica and largely crystalline hafnia", "design": {"dopant": "Ce", "codopant": "Zr", "share": 50}, "added_cations_1e14_per_cm2": {"Ce": 3.63, "Zr": 3.63}, "method": "Learned potentials made this structure. NEP89 quenched the two films, and PET-MAD relaxed them, and then, with every mass set to 25 u, melted the middle of the stack at 5000 K, held it at 3200 K for 4.5 ps, cooled it to 1400 K in 9 ps and then to 100 K, and relaxed it. r²SCAN at 500 eV (PAW, Γ point, dipole correction) then relaxed it for up to 12 steps, towards 0.12 eV/Å. Atoms tagged 0 stayed where the potentials put them, and those tagged 2 moved as one body. The undoped stacks' and crystalline oxides' values were calculated beforehand in the DFT code, with the same PAW files. A threshold shift is the vacuum step of a blank, which is the same stack with a layer of HfO₂, less this stack's.", "check_against_measurements": "This method missed its check: for six elements, differences between mean shifts were 0.32 V off, where 0.25 was allowed and predicting no change gives 0.44. That supports a large change's direction, and not its size. The other quantities are unchecked. No measured shift was compared for Ce. No measured shift was compared for Zr.", "limits": "There is no silicon channel, gate metal or fixed charge, and the layer was put at the interface by hand. The potentials have no explicit long-range electrostatics. PET-MAD's energies favour large dipoles more than r²SCAN's do, so it probably exaggerates differences between layers. The slab's free faces can set its gap. The melt's height is fixed by an assumed volume for each oxide, which the added thickness mostly repeats.", "note": "This is one small glass. Its step scatters from glass to glass by 0.6 to 1.2 V, depending on the layer, so only the mean of many is a prediction. A state's shares are as the DFT code divides it among the atoms, and another division would give other shares.", "zero_of_the_shifts": "The blank only adds HfO₂ to HfO₂, which should shift nothing, yet its vacuum step lies 0.26 ± 0.05 V from that of the stack with no layer, for an unknown cause. So the zero of these shifts is unsure by about that much, and those from the blank were mostly more negative than the measured ones.", "threshold_shift_of_all_cells_V": {"mean": -0.404, "standard_error": 0.06, "cells": 124, "mean_from_the_stack_with_no_layer": -0.144}, "r2SCAN": {"vacuum_step_hafnia_less_silica_eV": -1.528, "slab_gap_eV": 1.348, "highest_filled_state_shares": {"O": 0.95, "Si": 0.0, "Hf": 0.04, "Ce": 0.0, "Zr": 0.0}, "lowest_empty_state_shares": {"O": 0.03, "Si": 0.0, "Hf": 0.0, "Ce": 0.96, "Zr": 0.0}, "threshold_shift_V": -0.858, "largest_force_left_eV_per_angstrom": 0.194, "dopants": {"Ce": {"effective_coordination_number": 3.94, "oxygen_bond_angstrom": 2.124, "share_of_its_oxygens_on_Si": 0.47, "share_of_its_oxygens_on_Hf": 0.47}, "Zr": {"effective_coordination_number": 5.3, "oxygen_bond_angstrom": 2.066, "share_of_its_oxygens_on_Si": 0.55, "share_of_its_oxygens_on_Hf": 0.55}}, "Si_O_Si_bridges": 39, "oxygens_on_one_Si": 18, "O_O_bonds": 0}, "structure_from_the_learned_potentials": {"cell_angstrom": [10.5, 10.5, 29.0], "elements": "O Si Si Si O O O Si O O O Si Si O Si O Si Si Si O Si O O Si O O O Si Si O O O O O Si O O Si O O Si O O O O Si O O Si O O O O Si O Si O O O Si Si O O Si O O O O O O O O Hf O O Hf O O O O Hf O O Hf Hf O Hf O O O Hf O Hf O O O O O Hf O Hf O O O Hf O O Hf O O Hf Hf O O Hf O O O O Hf Hf O O O O Hf O Hf O O Hf O O O Hf O O O Hf O Hf O O Hf O Ce Ce O O O Zr O O O Zr O O Zr O O O O Ce Zr O O O Ce", "tags": "111000111110010001101110010110011100010110000011001010110000011100100001212122111212211222111112212121112212111121222211221111222212112222221121111111111111111111111111", "positions_angstrom": [[5.322, 3.977, 16.914], [4.9, 1.854, 11.369], [6.749, 6.92, 8.913], [1.159, 3.825, 5.791], [6.919, 7.622, 5.806], [6.469, 1.469, 6.028], [9.962, 4.238, 9.711], [8.39, 4.342, 10.181], [1.556, 0.466, 12.891], [7.862, 0.333, 10.857], [9.687, 9.104, 13.875], [8.874, 3.632, 6.116], [10.361, 4.846, 8.291], [4.534, 5.305, 14.371], [3.841, 4.795, 5.594], [1.033, 4.197, 7.377], [7.846, 0.888, 6.705], [7.316, 1.345, 9.728], [3.336, 9.239, 9.95], [4.77, 3.497, 5.195], [3.534, 6.38, 13.725], [0.026, 0.807, 10.494], [3.064, 7.626, 10.171], [8.081, 8.376, 6.69], [1.217, 0.791, 8.027], [3.034, 5.728, 12.273], [1.856, 8.238, 7.208], [6.51, 1.461, 13.779], [0.688, 10.392, 9.286], [8.982, 2.022, 6.409], [10.392, 9.069, 8.66], [3.312, 1.742, 11.103], [6.071, 7.497, 10.267], [6.292, 8.842, 12.545], [2.26, 1.358, 6.925], [3.602, 4.779, 7.194], [3.718, 9.927, 8.418], [0.406, 1.232, 12.058], [2.317, 4.683, 5.002], [7.807, 2.886, 9.82], [4.667, 9.192, 12.729], [7.567, 8.204, 8.25], [1.594, 2.268, 5.776], [10.159, 4.002, 5.164], [4.715, 6.122, 5.273], [6.066, 3.047, 6.079], [1.598, 5.471, 10.379], [5.708, 1.502, 10.009], [0.318, 7.854, 7.684], [0.245, 6.421, 8.457], [1.879, 9.823, 10.176], [8.157, 9.908, 6.149], [4.192, 7.687, 13.059], [4.162, 3.597, 8.136], [0.659, 2.857, 12.177], [6.807, 7.459, 11.713], [7.372, 3.883, 5.554], [3.384, 2.216, 7.737], [7.768, 0.681, 8.291], [3.17, 9.232, 7.042], [5.41, 7.195, 6.283], [3.996, 4.026, 9.639], [7.597, 5.607, 9.456], [2.141, 6.743, 11.207], [5.585, 6.609, 7.798], [2.811, 0.039, 6.148], [4.26, 9.651, 11.208], [9.612, 7.793, 6.563], [8.996, 4.578, 7.439], [4.389, 8.449, 6.351], [5.712, 3.369, 7.65], [6.449, 6.115, 12.48], [4.217, 0.029, 23.569], [9.657, 7.504, 18.673], [5.689, 0.03, 22.184], [2.571, 10.482, 19.769], [2.924, 8.787, 23.941], [8.209, 7.028, 21.99], [5.76, 2.226, 14.989], [9.413, 5.211, 19.808], [7.156, 2.919, 16.403], [8.212, 3.529, 21.991], [7.059, 8.698, 20.252], [4.217, 3.53, 23.572], [6.801, 5.282, 22.476], [4.131, 8.935, 19.664], [0.392, 5.777, 18.544], [5.684, 7.031, 22.182], [0.118, 1.779, 23.992], [0.117, 8.781, 23.995], [9.458, 0.27, 15.143], [9.32, 9.856, 16.866], [8.498, 3.332, 19.862], [7.088, 1.801, 20.325], [1.998, 1.862, 20.382], [2.964, 0.03, 21.984], [5.365, 8.778, 23.997], [2.446, 3.007, 18.034], [9.469, 3.529, 23.572], [7.6, 3.842, 18.151], [1.55, 5.284, 22.47], [7.466, 4.516, 15.009], [1.648, 5.265, 20.159], [1.166, 7.523, 12.222], [1.554, 1.782, 22.469], [0.433, 7.033, 22.179], [1.327, 0.04, 18.179], [6.804, 1.78, 22.477], [7.389, 7.678, 15.105], [6.926, 6.595, 18.147], [0.489, 7.442, 14.179], [8.051, 6.948, 19.796], [5.689, 3.531, 22.185], [3.237, 1.422, 15.939], [1.553, 8.782, 22.468], [0.438, 0.031, 22.178], [0.115, 5.281, 23.995], [5.362, 5.281, 23.998], [1.621, 8.772, 20.405], [2.986, 3.64, 19.889], [9.467, 7.03, 23.572], [8.215, 0.024, 21.992], [6.914, 5.219, 20.373], [7.357, 2.693, 13.125], [9.848, 2.236, 18.974], [0.636, 2.292, 17.465], [2.962, 3.532, 21.988], [9.472, 0.028, 23.571], [8.175, 5.282, 23.946], [8.178, 1.782, 23.947], [0.431, 8.802, 17.388], [2.922, 5.286, 23.941], [10.381, 7.149, 16.232], [4.809, 3.222, 19.349], [6.802, 8.78, 22.475], [2.957, 7.039, 21.986], [0.436, 3.532, 22.18], [2.925, 1.783, 23.94], [4.214, 7.032, 23.57], [5.365, 1.78, 23.998], [3.034, 7.334, 19.84], [8.8, 2.191, 15.619], [8.175, 8.779, 23.948], [5.776, 4.937, 18.646], [4.06, 9.978, 13.983], [2.552, 3.742, 11.141], [8.255, 6.452, 16.1], [7.461, 0.206, 14.199], [1.803, 7.274, 18.225], [0.19, 4.267, 17.289], [8.288, 9.744, 12.442], [4.158, 0.77, 18.807], [9.893, 5.694, 14.1], [2.282, 6.705, 14.651], [2.344, 0.195, 14.705], [4.968, 3.37, 12.047], [8.492, 4.547, 11.782], [4.36, 2.18, 17.305], [8.353, 7.898, 11.644], [6.314, 1.344, 17.482], [1.278, 9.176, 15.516], [4.077, 5.67, 19.384], [9.357, 3.728, 13.54], [6.047, 4.464, 13.408], [9.556, 1.041, 12.963], [5.548, 0.93, 12.573], [0.638, 1.347, 15.625], [6.181, 0.063, 19.388]]}, "structure_after_r2SCAN": {"cell_angstrom": [10.5, 10.5, 29.0], "elements": "O Si Si Si O O O Si O O O Si Si O Si O Si Si Si O Si O O Si O O O Si Si O O O O O Si O O Si O O Si O O O O Si O O Si O O O O Si O Si O O O Si Si O O Si O O O O O O O O Hf O O Hf O O O O Hf O O Hf Hf O Hf O O O Hf O Hf O O O O O Hf O Hf O O O Hf O O Hf O O Hf Hf O O Hf O O O O Hf Hf O O O O Hf O Hf O O Hf O O O Hf O O O Hf O Hf O O Hf O Ce Ce O O O Zr O O O Zr O O Zr O O O O Ce Zr O O O Ce", "tags": "111000111110010001101110010110011100010110000011001010110000011100100001212122111212211222111112212121112212111121222211221111222212112222221121111111111111111111111111", "positions_angstrom": [[5.678, 4.266, 16.617], [4.937, 1.914, 11.302], [6.738, 6.938, 8.888], [1.159, 3.825, 5.791], [6.919, 7.622, 5.806], [6.469, 1.469, 6.028], [9.94, 4.274, 9.727], [8.355, 4.381, 10.157], [1.723, 0.511, 12.798], [7.887, 0.416, 10.864], [9.512, 8.906, 14.055], [8.874, 3.632, 6.116], [10.361, 4.846, 8.291], [4.703, 5.253, 14.204], [3.841, 4.795, 5.594], [1.033, 4.197, 7.377], [7.846, 0.888, 6.705], [7.321, 1.374, 9.702], [3.354, 9.258, 9.943], [4.77, 3.497, 5.195], [3.694, 6.38, 13.685], [0.064, 0.833, 10.454], [3.113, 7.638, 10.123], [8.081, 8.376, 6.69], [1.217, 0.791, 8.027], [3.177, 5.822, 12.203], [1.856, 8.238, 7.208], [6.59, 1.547, 13.694], [0.699, 10.383, 9.265], [8.982, 2.022, 6.409], [10.392, 9.069, 8.66], [3.341, 1.815, 11.094], [6.034, 7.566, 10.203], [6.332, 8.958, 12.442], [2.26, 1.358, 6.925], [3.602, 4.779, 7.194], [3.718, 9.927, 8.418], [0.505, 1.208, 12.003], [2.317, 4.683, 5.002], [7.792, 2.922, 9.785], [4.719, 9.262, 12.738], [7.567, 8.204, 8.25], [1.594, 2.268, 5.776], [10.159, 4.002, 5.164], [4.715, 6.122, 5.273], [6.066, 3.047, 6.079], [1.533, 5.533, 10.506], [5.706, 1.499, 9.944], [0.318, 7.854, 7.684], [0.245, 6.421, 8.457], [1.881, 9.808, 10.164], [8.157, 9.908, 6.149], [4.255, 7.78, 13.143], [4.162, 3.597, 8.136], [0.651, 2.841, 12.152], [6.817, 7.58, 11.61], [7.372, 3.883, 5.554], [3.384, 2.216, 7.737], [7.768, 0.681, 8.291], [3.17, 9.232, 7.042], [5.41, 7.195, 6.283], [3.966, 4.078, 9.618], [7.574, 5.635, 9.426], [2.217, 6.811, 11.212], [5.585, 6.609, 7.798], [2.811, 0.039, 6.148], [4.233, 9.687, 11.23], [9.612, 7.793, 6.563], [8.996, 4.578, 7.439], [4.389, 8.449, 6.351], [5.712, 3.369, 7.65], [6.469, 6.296, 12.446], [4.583, 0.307, 23.199], [10.138, 7.883, 18.687], [6.055, 0.308, 21.814], [2.968, 10.744, 19.448], [3.29, 9.064, 23.571], [8.575, 7.306, 21.62], [5.872, 2.388, 14.886], [9.766, 5.436, 19.307], [7.447, 3.216, 16.164], [8.578, 3.807, 21.621], [7.397, 8.975, 19.874], [4.583, 3.807, 23.202], [7.167, 5.56, 22.106], [4.467, 9.178, 19.315], [0.695, 6.005, 17.997], [6.05, 7.308, 21.812], [0.484, 2.057, 23.622], [0.483, 9.058, 23.624], [9.498, 0.347, 15.065], [9.452, 9.912, 16.781], [8.937, 3.554, 19.518], [7.471, 2.05, 19.955], [2.394, 2.141, 20.001], [3.329, 0.308, 21.613], [5.731, 9.056, 23.627], [2.889, 3.353, 17.718], [9.835, 3.807, 23.202], [7.949, 4.038, 17.875], [1.916, 5.562, 22.1], [7.708, 4.761, 14.745], [2.017, 5.576, 19.769], [1.325, 7.667, 12.25], [1.92, 2.059, 22.099], [0.799, 7.31, 21.809], [1.671, 0.288, 17.874], [7.17, 2.057, 22.107], [6.776, 8.062, 15.049], [7.398, 6.816, 17.764], [0.726, 7.519, 14.194], [8.448, 7.22, 19.468], [6.055, 3.808, 21.815], [3.216, 1.755, 15.777], [1.919, 9.06, 22.098], [0.804, 0.309, 21.808], [0.481, 5.559, 23.625], [5.728, 5.559, 23.628], [1.96, 9.051, 20.015], [3.386, 3.979, 19.547], [9.833, 7.308, 23.202], [8.581, 0.301, 21.621], [7.298, 5.502, 20.034], [7.484, 2.717, 13.012], [10.264, 2.439, 18.632], [1.133, 2.443, 17.178], [3.327, 3.81, 21.618], [9.838, 0.305, 23.201], [8.541, 5.56, 23.575], [8.544, 2.06, 23.576], [0.686, 9.038, 17.351], [3.287, 5.564, 23.571], [10.501, 7.179, 16.271], [5.2, 3.467, 19.008], [7.168, 9.058, 22.105], [3.323, 7.317, 21.616], [0.802, 3.81, 21.809], [3.291, 2.06, 23.57], [4.58, 7.309, 23.2], [5.731, 2.057, 23.628], [3.339, 7.567, 19.461], [8.962, 2.361, 15.246], [8.541, 9.057, 23.578], [6.167, 5.201, 18.354], [4.199, 10.101, 14.002], [2.583, 3.809, 11.157], [8.214, 7.098, 15.547], [7.513, 0.285, 14.136], [2.157, 7.513, 17.821], [0.625, 4.366, 16.885], [8.349, 9.767, 12.392], [4.506, 0.997, 18.378], [10.054, 5.875, 13.938], [2.428, 6.591, 14.637], [2.459, 0.332, 14.635], [5.079, 3.447, 11.895], [8.356, 4.631, 11.758], [4.659, 2.468, 16.948], [8.375, 7.974, 11.513], [6.691, 1.592, 17.203], [1.408, 9.236, 15.357], [4.471, 5.941, 19.066], [9.498, 3.892, 13.472], [6.245, 4.517, 13.172], [9.726, 0.801, 12.922], [5.581, 1.029, 12.528], [0.706, 1.385, 15.453], [6.547, 0.333, 19.013]]}, "run_times": ["melt and quench of 2 cells with the learned potential PET-MAD, 64 runs (168 atoms): 3,961 to 6,236 s each on 4 vCPUs (AMD EPYC, Intel Xeon).", "r²SCAN relaxation, 126 runs (168 atoms): 419 to 7,261 s each on 16 vCPUs (AMD EPYC, Intel Xeon).", "HSE06 single point, 4 runs (168 atoms): 572 to 2,660 s each on 16 vCPUs (AMD EPYC, Intel Xeon).", "r²SCAN relaxation, with no result as it passed its time limit: 21,604 s on 16 vCPUs (AMD EPYC)."]}